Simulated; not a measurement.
{"material": "AlN with Ca on 16.7% of the cation sites and Ti on 16.7% of the cation sites, as a (0001) film at +3% biaxial strain", "series": ["AlN with 8 X on cation sites and 8 Ti on cation sites, in a cell of 48 formula units, as a film at +3% strain: the element X changes", "AlN with n Ca on cation sites and n Ti on cation sites, in a cell of 48 formula units, as a film at +3% strain: the number n changes", "AlN with 8 Ca on cation sites and 8 Ti on cation sites, in a cell of 48 formula units, as a film: the strain changes", "AlN with 8 Ca on cation sites and 8 X on cation sites, in a cell of 48 formula units, as a film at +3% strain: the element X changes"], "method": "Plane-wave PAW DFT in our DFT code, with static nuclei, in a neutral periodic cell of 48 formula units, Al32Ca8Ti8N48. Structures were searched with the learned potential PET-MAD, which also proposed the steps, and relaxed on r²SCAN+rVV10's forces at the k-point (¼, ¼, ¼). Values in r²SCAN, PBEsol and LDA are each relaxed again in that functional, on its own lattice, and HSE06's are single points on the r²SCAN+rVV10 structures. Energies, gaps and charges are taken on four k-points that include Γ, after a search for lower electronic states, which also tries spin in the main method, and in the others if the gap is narrow. A gap is between the last filled and the first empty level there, a defect's included. The smooth cutoff is centred at 570 eV, or 510 eV in HSE06. The film is a bulk cell with no surfaces, whose plane is held at this strain from the same composition's stress-free wurtzite phase (positive is tensile). Its height is free. The cations are in one fixed quasi-random arrangement. VASP 6.6.1 repeated the r²SCAN+rVV10 points at (¼, ¼, ¼) and 600 eV. Coordinations are Hoppe's effective ones, with their weighted bond lengths. The dopants' and vacancies' sites aren't searched again in the reversed state, so it can differ in energy. Uniform reversal is a climbing elastic band on which the columns of atoms along c are held in step. The atoms are otherwise free. A barrier is its top over the starting state. That top wasn't tested for a second unstable direction, so a lower way may lie beside it. The polarisation is half the charge that a reversal moves along c, by Berry phases. Those phases, and the images' and the reversed state's energies, are at (¼, ¼, ¼). The steepest slope is the field along c at which the band's own path would run downhill throughout. Nothing is relaxed in a field, so it only estimates the intrinsic coercive field. Real films switch by nuclei and moving walls, at lower fields. The free path holds no atoms, and its barrier depends on the cell's size. It was searched with PET-MAD, on which its way between the saddles rests. The other methods have only the saddle that is highest in the main one.", "known_errors": ["The checks against measurements give mean differences, for r²SCAN+rVV10 unless another method is named. Our marks were set beforehand. A value's is in brackets, and changes between compositions or stresses have to be within 50% of their size, with 80% going the right way.", "The polarisation, against the remanent one of AlScN, AlBN, AlYN, AlGdN, GaScN and ZnMgO films: 7% off on 15 values (mark 10%); the changes are 37% off; 6 of 6 go the right way. This met our marks.", "The steepest slope of a uniform reversal's energy against its polarisation, in stress-free cells, against alloy films' coercive fields: 4.0 times as large on 9 values (mark 50%). This missed our marks. In clamped AlScN it's 6 times. Films switch by nuclei and moving walls.", "That slope's relative changes, against those of coercive fields: the changes are 39% off; 12 of 14 go the right way. This met our marks.", "Barriers have no measured values. Other dopants weren't checked, nor the effects of vacancies.", "VASP's r²SCAN+rVV10 differs by 1% on 6 barriers (of 228 meV per formula unit on average).", "In undoped crystals, on 24 barriers (of 409 meV per formula unit on average), the differences from the RPA are 3% for r²SCAN+rVV10, 4% for r²SCAN, 8% for PBEsol, 4% for LDA and 2% for HSE06.", "The free path is searched twice, the second time harder, and the lower sound one is kept. ", "Our DFT code warns that the Berry phases' mesh is coarse, but 2×2×4 k-points changed 7 polarisations by 0.2% at most.", "Another quasi-random arrangement of the dopants changed 12 uniform barriers by 4% on average, and 19 meV per formula unit at most."], "starting_state": {"r²SCAN+rVV10": {"a_A": 3.347, "c_A": 4.945, "c_over_a": 1.477, "mean_u": 0.4004, "least_and_most_buckling_of_a_column_A": [0.09, 0.64], "volume_per_cation_site_A3": 23.99, "by_element": {"Al": {"coordination": 3.8, "bond_A": 1.925, "bader_charge_e": 2.48}, "Ca": {"coordination": 4.3, "bond_A": 2.31, "bader_charge_e": 1.45}, "Ti": {"coordination": 3.8, "bond_A": 1.943, "bader_charge_e": 2.03}, "N": {"coordination": 3.5, "bond_A": 1.941, "bader_charge_e": -2.23}}, "mean_stress_in_the_plane_GPa": 8.5}, "gap_eV": {"r²SCAN+rVV10": 1.6, "HSE06": 2.49}}, "uniform_reversal": {"by the layered hexagonal structure": {"motion": "Each buckled layer flattens, and buckles the other way.", "barrier_meV_per_formula_unit": {"r²SCAN+rVV10": 160.9, "r²SCAN": 171.8, "PBEsol": 123.3, "LDA": 114.0, "HSE06": 165.4, "r²SCAN+rVV10 in VASP": 155.3}, "polarisation_uC_per_cm2": {"r²SCAN+rVV10": 103.0, "r²SCAN": 103.7, "PBEsol": 100.4, "LDA": 100.4}, "steepest_slope_as_a_field_there_and_back_MV_per_cm": {"r²SCAN+rVV10": [18.3, 16.7], "r²SCAN": [19.5, 17.5], "PBEsol": [14.6, 13.3], "LDA": [14.1, 12.9]}, "reversed_state's_energy_meV_per_formula_unit": {"r²SCAN+rVV10": -6.0, "r²SCAN": -4.8, "PBEsol": -6.4, "LDA": -7.9}, "r²SCAN+rVV10": {"anions'_mean_travel_against_the_cations_A": 0.972, "effective_charge_of_an_anion_over_that_travel_e": -3.17, "images": {"charge_switched_uC_per_cm2": [0.0, 6.7, 16.1, 29.3, 47.4, 70.7, 97.7, 128.2, 154.4, 174.2, 188.4, 198.6, 206.0], "energy_meV_per_formula_unit": [0.0, 8.2, 32.0, 67.8, 109.3, 145.5, 160.5, 142.6, 102.3, 59.7, 24.4, 1.8, -6.0], "largest_force_left_eV_per_A": 0.06}}, "top": {"r²SCAN+rVV10": {"a_A": 3.347, "c_A": 4.415, "c_over_a": 1.319, "mean_u": 0.4946, "least_and_most_buckling_of_a_column_A": [0.0, 0.06], "volume_per_cation_site_A3": 21.42, "by_element": {"Al": {"coordination": 4.0, "bond_A": 1.918, "bader_charge_e": 2.51}, "Ca": {"coordination": 4.8, "bond_A": 2.221, "bader_charge_e": 1.39}, "Ti": {"coordination": 4.2, "bond_A": 1.955, "bader_charge_e": 2.04}, "N": {"coordination": 3.8, "bond_A": 1.945, "bader_charge_e": -2.24}}, "mean_stress_in_the_plane_GPa": -9.8}, "gap_eV": {"r²SCAN+rVV10": 0.69, "HSE06": 1.47}}}}, "lowest_free_path_found": {"search": "PET-MAD relaxed 10 paths, towards 1 reversed state. The one that was kept, by its r²SCAN+rVV10 top, began as the route by the layered hexagonal structure, taken by single columns. It has 18 high summits in PET-MAD, of which r²SCAN+rVV10 refined 1.", "barrier_meV_per_formula_unit": {"r²SCAN+rVV10": 38.4, "r²SCAN": 38.0, "PBEsol": 36.2, "LDA": 35.9, "HSE06": 38.0, "r²SCAN+rVV10 in VASP": 37.2}, "PET-MAD": {"deepest_well_on_the_way_under_both_polar_states_meV_per_formula_unit": 3}, "r²SCAN+rVV10": {"barrier_eV_per_cell": 1.84, "barrier_over_the_lowest_uniform_one": 0.24, "columns_at_the_top": {"under a fifth of the way": 9, "on their way": 2, "over four fifths of the way": 13}}, "top": {"r²SCAN+rVV10": {"a_A": 3.347, "c_A": 4.912, "c_over_a": 1.467, "mean_u": 0.5217, "least_and_most_buckling_of_a_column_A": [-0.6, 0.62], "volume_per_cation_site_A3": 23.83, "by_element": {"Al": {"coordination": 3.9, "bond_A": 1.918, "bader_charge_e": 2.49}, "Ca": {"coordination": 4.4, "bond_A": 2.318, "bader_charge_e": 1.45}, "Ti": {"coordination": 3.7, "bond_A": 1.944, "bader_charge_e": 2.03}, "N": {"coordination": 3.5, "bond_A": 1.933, "bader_charge_e": -2.24}}, "mean_stress_in_the_plane_GPa": 6.4}, "gap_eV": {"r²SCAN+rVV10": 1.52, "HSE06": 2.45}}}, "changes": {"from": "AlN with Ca on 16.7% of the cation sites and Ti on 16.7% of the cation sites, as a (0001) film at 0% biaxial strain", "the barrier to uniform reversal by the layered hexagonal structure, in meV per formula unit": {"r²SCAN+rVV10": -173.8, "r²SCAN": -171.9, "PBEsol": -166.3, "LDA": -171.9, "HSE06": -171.6, "r²SCAN+rVV10 in VASP": -175.5, "methods_agree_on_the_sign": "yes"}, "the barrier on the lowest free path found, in meV per formula unit": {"r²SCAN+rVV10": -13.6, "r²SCAN": -11.9, "PBEsol": -13.7, "LDA": -15.4, "HSE06": -10.7, "r²SCAN+rVV10 in VASP": -14.3, "methods_agree_on_the_sign": "yes"}, "the polarisation that reverses by the layered hexagonal structure, in μC/cm²": {"r²SCAN+rVV10": -15.8, "r²SCAN": -15.1, "PBEsol": -17.3, "LDA": -18.6, "methods_agree_on_the_sign": "yes"}}, "r²SCAN+rVV10_structure_at_the_top_by_the_layered_hexagonal_structure": {"cell_A": [[10.042, 0.0, 0.0], [0.0, 11.596, 0.0], [0.0, 0.0, 8.831]], "fractional_positions": {"Al": "0.0028 0.0121 0.9782; 0.1636 0.2523 0.9796; 0.0006 0.1627 0.2318; 0.9940 0.0036 0.4729; 0.1622 0.2514 0.4718; 0.9980 0.1696 0.7193; 0.1557 0.4178 0.7190; 0.9871 0.6705 0.2359; 0.1631 0.9201 0.2265; 0.9916 0.4997 0.4784; 0.9852 0.6650 0.7140; 0.1560 0.9112 0.7262; 0.3318 0.1653 0.2320; 0.5025 0.4131 0.2333; 0.4995 0.2512 0.4817; 0.3311 0.5046 0.9652; 0.5089 0.7339 0.9664; 0.5107 0.9130 0.2273; 0.5192 0.7454 0.4883; 0.5169 0.9047 0.7293; 0.8401 0.2490 0.9717; 0.6660 0.1701 0.2416; 0.6740 0.9986 0.4745; 0.8346 0.2464 0.4802; 0.6709 0.1660 0.7142; 0.8389 0.4100 0.7216; 0.6679 0.4894 0.9691; 0.8345 0.9273 0.2198; 0.6734 0.4964 0.4861; 0.8269 0.7590 0.4801; 0.6846 0.6613 0.7278; 0.8394 0.9256 0.7289", "Ca": "0.1685 0.4180 0.2256; 0.3401 0.9912 0.9746; 0.3430 0.9925 0.4779; 0.3219 0.1518 0.7226; 0.5030 0.4204 0.7256; 0.3315 0.6947 0.7258; 0.6620 0.0147 0.9766; 0.8258 0.7608 0.9728", "Ti": "0.9986 0.4982 0.9693; 0.1584 0.7499 0.9821; 0.1526 0.7514 0.4719; 0.4996 0.2568 0.9760; 0.3414 0.6692 0.2286; 0.3286 0.5029 0.4912; 0.8302 0.4100 0.2291; 0.6700 0.6603 0.2274", "N": "0.0004 0.0024 0.2279; 0.1614 0.2329 0.2249; 0.9970 0.1671 0.4729; 0.1560 0.4224 0.4808; 0.0080 0.0079 0.7172; 0.1432 0.2625 0.7200; 0.0019 0.1726 0.9728; 0.1673 0.4210 0.9627; 0.9752 0.5119 0.2187; 0.1562 0.7465 0.2270; 0.9864 0.6618 0.4675; 0.1408 0.9060 0.4627; 0.9929 0.5022 0.7225; 0.1285 0.7560 0.7204; 0.0080 0.6559 0.9760; 0.1417 0.9068 0.9847; 0.3347 0.9923 0.2263; 0.5021 0.2515 0.2287; 0.3315 0.1886 0.4600; 0.5038 0.4203 0.4661; 0.3349 0.9430 0.7245; 0.5134 0.2376 0.7277; 0.3305 0.1860 0.9905; 0.4947 0.4247 0.9886; 0.3569 0.5129 0.2328; 0.5093 0.7433 0.2314; 0.3355 0.6760 0.4655; 0.5323 0.8985 0.4606; 0.3100 0.5042 0.7113; 0.5369 0.7462 0.7190; 0.3337 0.6671 0.9880; 0.5161 0.8838 0.9890; 0.6713 0.0077 0.2391; 0.8373 0.2451 0.2279; 0.6684 0.1711 0.4702; 0.8354 0.4112 0.4716; 0.6706 0.0032 0.7063; 0.8339 0.2488 0.7191; 0.6715 0.2000 0.9810; 0.8339 0.4116 0.9744; 0.6677 0.4886 0.2287; 0.8298 0.7593 0.2344; 0.6751 0.6562 0.4633; 0.8383 0.9205 0.4768; 0.6959 0.5050 0.7212; 0.8330 0.7544 0.7055; 0.6552 0.6430 0.9864; 0.8509 0.9392 0.9660"}}, "run_times": ["one route's r²SCAN+rVV10 relaxations and elastic bands in our DFT code, with starts and steps from PET-MAD (96 atoms): 675 s on 8 vCPUs (AMD EPYC 9755).", "a search for paths with PET-MAD, and its r²SCAN+rVV10 saddles in our DFT code, 2 runs (96 atoms): 2,295 to 4,607 s each on 16 vCPUs (Intel Xeon 6975P-C).", "r²SCAN+rVV10 single points in our DFT code, with a search for lower electronic states and Bader charges (96 atoms): 793 s on 8 vCPUs (AMD EPYC 9755).", "the phases, bands and saddle relaxed again in r²SCAN, in our DFT code, with steps from PET-MAD (96 atoms): 412 s on 8 vCPUs (AMD EPYC 9755).", "r²SCAN single points in our DFT code, with a search for lower electronic states (96 atoms): 809 s on 8 vCPUs (AMD EPYC 9755).", "the phases, bands and saddle relaxed again in PBEsol, in our DFT code, with steps from PET-MAD (96 atoms): 535 s on 8 vCPUs (AMD EPYC 9755).", "PBEsol single points in our DFT code, with a search for lower electronic states (96 atoms): 316 s on 8 vCPUs (AMD EPYC 9755).", "the phases, bands and saddle relaxed again in LDA, in our DFT code, with steps from PET-MAD (96 atoms): 381 s on 8 vCPUs (AMD EPYC 9755).", "LDA single points in our DFT code, with a search for lower electronic states (96 atoms): 220 s on 8 vCPUs (AMD EPYC 9755).", "HSE06 single points in our DFT code, with a search for lower electronic states (96 atoms): 56 s on one H100.", "r²SCAN+rVV10 single points in our DFT code, with a search for lower electronic states and Berry phases (96 atoms): 576 s on 8 vCPUs (Intel Xeon 6975P-C).", "r²SCAN single points in our DFT code, with a search for lower electronic states and Berry phases (96 atoms): 567 s on 8 vCPUs (AMD EPYC 9755).", "PBEsol single points in our DFT code, with a search for lower electronic states and Berry phases (96 atoms): 120 s on 8 vCPUs (AMD EPYC 9755).", "LDA single points in our DFT code, with a search for lower electronic states and Berry phases (96 atoms): 94 s on 8 vCPUs (AMD EPYC 9755)."]}